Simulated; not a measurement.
{"title": "Later ligand exchange, on α-cristobalite SiO₂(101) with 4.9 single silanols per nm²: first ZrCp(NMe₂)₃ binds at O–H and loses NMe₂ as HNMe₂; and in this step the grafted group loses NMe₂ as HNMe₂ to another O–H", "sort": "later ligand exchange", "process": "Steps of this sort occur in a precursor's half-cycle of atomic layer deposition. These molecules and this surface are one of many combinations that were calculated for comparison, and need not be a working process.", "equation": "O–H* + O–Zr(C₅H₅)(NMe₂)₂* → (O)₂Zr(C₅H₅)(NMe₂)* + HNMe₂", "notation": "A star marks what is bound to the surface. The atoms before a grafted atom count the surface's hydrogens that its ligands have taken, and it may be bonded to more. Cp is cyclopentadienyl and NMe₂ is dimethylamido.", "surface": "α-cristobalite SiO₂(101) with 4.9 single silanols per nm², carrying the product of O–H* + ZrCp(NMe₂)₃ → O–Zr(C₅H₅)(NMe₂)₂* + HNMe₂. Its Zr atom is bonded to one O of the face's own", "molecules": ["ZrCp(NMe₂)₃, (cyclopentadienyl)tris(dimethylamido)zirconium", "HNMe₂, dimethylamine"], "series": [{"series": "on several surfaces: first ZrCp(NMe₂)₃ binds at X–H and loses NMe₂ as HNMe₂; and in this step the grafted group loses NMe₂ as HNMe₂ to another X–H", "what_changes": "the surface", "here": "α-cristobalite SiO₂(101) with 4.9 single silanols per nm²"}, {"series": "on α-cristobalite SiO₂(101) with 4.9 single silanols per nm²: first a precursor of Zr binds at O–H and loses NMe₂ as HNMe₂; and in this step the grafted group loses NMe₂ as HNMe₂ to another O–H", "what_changes": "the rest of the precursor", "here": "ZrCp(NMe₂)₃"}, {"series": "on α-cristobalite SiO₂(101) with 4.9 single silanols per nm²: ZrCp(NMe₂)₃ loses one NMe₂ after another, the first as it arrives from the gas", "what_changes": "the number of ligands already lost", "here": 1}], "method": {"slab": "The slab was cut from the bulk crystal, with two sheets of tetrahedra. Its lowest layers are held at the bulk's places, and their cut bonds are capped with H. Its top was annealed with the learned potential PET-MAD-S 1.6, and r²SCAN+rVV10 then chose among several forms. The cell has r²SCAN+rVV10's own lattice constants. For this record DFT relaxed all but the 40 held atoms of the slab's 140 (ZrSi₃₂C₉H₃₂N₂O₆₄), in a periodic cell of 12.86 by 12.86 Å at 99° (1.63 nm²) that is 25 Å high. Any DFT that went into making the slab beforehand, as for its lattice constants, was done in our DFT code, another plane-wave PAW code.", "dft": "Plane-wave PAW DFT in VASP 6.6.1, with a cutoff of 500 eV, the Γ point alone, Gaussian smearing of 0.01 eV and a dipole correction. Each gas is one molecule in a box, at the same cutoff. The PAW datasets are VASP's C_GW_new, H_GW, N_GW_new, O_GW_new, Si and Zr_sv_GW, whose projectors are applied in real space on slabs. Structures were converged on r²SCAN+rVV10's own forces, to 0.03 eV/Å unless a doubt says otherwise, by our optimiser, in which a learned potential only chooses the next point. Each energy is then a single point from a fresh start, with its total moment held at a whole number. Where a closed shell on a slab had orbitals that polarise easily, or a narrow gap, a start with opposed moments was tried too, and a triplet if that won, if the gap was narrow or, in r²SCAN+rVV10, if one atom had filled and empty levels close together. A molecule with a small gap was tried at other total moments. Other methods began from r²SCAN+rVV10's moments, and on a slab kept an open shell's total. The lowest state is given, and that search can miss a lower one. The values in HSE06-D3(BJ), rev-vdW-DF2 and RPBE are such single points on r²SCAN+rVV10's structures, and not those methods' own minima or saddles. RPBE has no dispersion term, so can put a state that dispersion binds, as it does a large adsorbed molecule, far too high. Short launches in RPBE start each run, seed its spins, and print the charges of r²SCAN+rVV10's orbitals, which they then hold still. Their energies and forces, of which VASP can warn, aren't used.", "search": "Paths were searched with the potential PET-MAD (PET-MAD-S 1.6, learned from r²SCAN without spin), with D3(BJ) added. From 10 choices of reacting atoms it relaxed 224 poses with the bonds half made, tried to climb from 32 of them to saddles, and drove the bonds from 20 other starts, and found 37 paths, repeats included. The choices were of these sorts: at an OH bonded to one Si, with that group's own hydrogen; at an OH bonded to one Si, with the proton of a neighbour, an OH bonded to one Si. A second learned potential made 175 further searches for saddles. The path that is given began as the second potential's proposal. 9 of the lowest paths were then tried in DFT. The record gives one that runs downhill from the gas if there is one, and otherwise the lowest, preferring those without side reactions. Each saddle has a negative curvature in DFT, and was followed down on both sides. A lower path, or another reaction altogether, may exist.", "clusters": "A value “on a cluster” is the slab's in HSE06-D3(BJ), plus the named method's less HSE06-D3(BJ)'s on C8H20N2O2SiZr, which is cut from each structure around the reacting atoms, with H on its 5 cut bonds. A gas is its own cluster. Those runs are PySCF's, all-electron and scalar-relativistic (X2C), with density fitting and no counterpoise correction. The functionals are in x2c-TZVPPall with added diffuse functions, and the VV10 and rVV10 terms are evaluated on densities that were converged without them. Whatever the cluster leaves out, such as most of a molecule's binding by dispersion, stays the hybrid's. As a test of the cut, the change from r²SCAN+rVV10 to HSE06-D3(BJ) in the barrier differs by 0.01 eV between cluster and slab, or 6% of that value. In six other cases, ωB97M-V's values on a cluster lay a mean 0.07 eV (6%) from its values on the whole slab in our DFT code, mostly binding more, and 0.19 eV (25%) for one adsorption.", "zero_point_terms": "They are harmonic, from the vibrations of 13 atoms at and around the reacting bonds, with all the others held. Each is for r²SCAN+rVV10's own states, and needn't suit a method whose value is between others. DFT's are from central differences of 0.03 Å, which soften the turning of an X–H, so that a free H₂'s or HF's reads up to about 200i cm⁻¹. "}, "known_errors": ["This sort of step missed our check against measurements. Against 4 measured apparent activation energies, of silanes with silica's OH and of water with Al–CH₃, with zero-point terms added, r²SCAN+rVV10 was off by 0.27 eV on average (31% of their mean size), and too low in 2. On the same structures the error was 0.26 eV (30%) in HSE06-D3(BJ), 0.28 eV (33%) in rev-vdW-DF2, 0.48 eV (56%) in RPBE. Of 5 differences over 0.3 eV between those cases, r²SCAN+rVV10 had the right sign in 3, and was off by 0.45 eV (55%) on average. One reference was measured in supercritical CO₂, and one is our slope through two measured rates. No barrier of a metal precursor, or on a nitride, was checked. As a rough test of energies, one molecule's ligand exchanges in r²SCAN+rVV10 released this share of a whole cycle's measured heat, which includes the film's condensation: 72% for Al₂O₃. These checks, and any counts of repeated searches, are from calculations in our DFT code, another code. On our DFT code's structures for 81 cases, VASP's barriers and energies differed from that code's by a mean 0.016 eV in r²SCAN+rVV10 (1.4% of their mean size), by 0.009 eV or less in HSE06-D3(BJ) and RPBE (under 1%), and by 0.031 eV in rev-vdW-DF2 (3%). In the 38 quickest of 64 cases that were repeated whole, r²SCAN+rVV10's values differed by a median 0.013 eV (1%). But three of those searches ended with another path or site, and had values up to fourfold, or 1.5 eV, apart.", "In 97 random steps of this kind, searched with one potential, a second search with twice the tries found a path more than 0.1 eV lower, or one with no barrier, in 16, where barriers averaged 0.9 eV. Three slower ones hadn't ended, and neither search can find a mechanism that wasn't among its routes.", "In our DFT code, a finer k-mesh moved barriers and reaction energies by under 0.01 eV on average (under 1%), and by 0.17 eV at most.", "Energies are electronic ones, extrapolated to no smearing, with no zero-point, thermal or entropy terms and no spin–orbit coupling. They hold for this slab and coverage, and the slab's size wasn't varied for this case."], "reacting_bonds": {"site_and_mechanism": "at an OH bonded to one Si, with that group's own hydrogen", "bonds_to_form": ["H108–N133", "Zr112–O104"], "bonds_to_break": ["O104–H108"], "bonds_free_to_break_or_stay": ["Zr112–N133"]}, "outcome": "One saddle was found on the path. The path's largest rise is from the path's end to the products apart.", "values": [{"quantity": "barrier", "definition": "The energy of the saddle less that of the surface before the step. The path itself starts 0.07 eV above the latter, and no barrier between those two was calculated.", "eV": {"r²SCAN+rVV10": 0.1, "HSE06-D3(BJ)": 0.18, "rev-vdW-DF2": 0.13, "RPBE": 0.42, "ωB97M-V on a cluster": 0.19}, "agreement": "The slab's 3 methods with dispersion span 0.08 eV.", "zero_point_term_to_add_eV": {"r²SCAN+rVV10": -0.06}}, {"quantity": "reverse barrier", "definition": "The energy of the saddle less that of the path's end.", "eV": {"r²SCAN+rVV10": 0.97, "HSE06-D3(BJ)": 0.97, "rev-vdW-DF2": 0.91, "RPBE": 0.86, "ωB97M-V on a cluster": 1.11}, "agreement": "The slab's 3 methods with dispersion span 0.06 eV, or 6% of r²SCAN+rVV10's value.", "zero_point_term_to_add_eV": {"r²SCAN+rVV10": -0.14}}, {"quantity": "largest rise", "definition": "Each method's own largest rise from one state to a later one, between the reactants and the products, among the states that it calculated. In r²SCAN+rVV10 it's from the path's end to the products apart.", "eV": {"r²SCAN+rVV10": 0.73, "HSE06-D3(BJ)": 0.63, "rev-vdW-DF2": 0.67, "RPBE": 0.42, "ωB97M-V on a cluster": 0.73}, "agreement": "The slab's 3 methods with dispersion span 0.10 eV, or 14% of r²SCAN+rVV10's value.", "zero_point_term_to_add_eV": {"r²SCAN+rVV10": -0.09}}, {"quantity": "reaction energy", "definition": "The energy of the products apart less that of the surface before the step. It's negative where the step releases energy. The surface after was relaxed from this path's end, and may not be in its lowest form.", "eV": {"r²SCAN+rVV10": -0.13, "HSE06-D3(BJ)": -0.16, "rev-vdW-DF2": -0.11, "RPBE": -0.75, "ωB97M-V on a cluster": -0.19}, "agreement": "The slab's 3 methods with dispersion agree on the sign, and span 0.05 eV, or 38% of r²SCAN+rVV10's value. RPBE, without dispersion, has the same sign as r²SCAN+rVV10.", "zero_point_term_to_add_eV": {"r²SCAN+rVV10": -0.01}}, {"quantity": "reaction energy to the lowest product found", "definition": "The same equation's energy, to the lowest product of a separate search over sites and conformers, which a learned potential proposed and DFT relaxed. No path to that product was calculated. This case's series take this value. Its route or site, before it relaxed: at an OH bonded to one Si, with that group's own hydrogen. In it O105 is bonded to Si82 and Zr112; Zr112 is bonded to O105, O98, N124, C116, C115, C117, C114 and C113.", "eV": {"r²SCAN+rVV10": -0.3, "HSE06-D3(BJ)": -0.34, "rev-vdW-DF2": -0.29, "RPBE": -0.87}, "agreement": "The slab's 3 methods with dispersion agree on the sign, and span 0.05 eV, or 17% of r²SCAN+rVV10's value. RPBE, without dispersion, has the same sign as r²SCAN+rVV10."}, {"quantity": "reaction energy before anything leaves", "definition": "The energy of the path's end less that of the surface before the step.", "eV": {"r²SCAN+rVV10": -0.87, "HSE06-D3(BJ)": -0.79, "rev-vdW-DF2": -0.78, "RPBE": -0.45, "ωB97M-V on a cluster": -0.92}, "agreement": "The slab's 3 methods with dispersion agree on the sign, and span 0.09 eV, or 10% of r²SCAN+rVV10's value. RPBE, without dispersion, has the same sign as r²SCAN+rVV10.", "zero_point_term_to_add_eV": {"r²SCAN+rVV10": 0.08}}, {"quantity": "desorption energy of what leaves", "definition": "The energy of the products apart less that of the path's end. It includes the surface's relaxation afterwards, and no barrier to it was searched for.", "eV": {"r²SCAN+rVV10": 0.73, "HSE06-D3(BJ)": 0.63, "rev-vdW-DF2": 0.67, "RPBE": -0.31, "ωB97M-V on a cluster": 0.73}, "agreement": "The slab's 3 methods with dispersion agree on the sign, and span 0.10 eV, or 14% of r²SCAN+rVV10's value. RPBE, without dispersion, has the opposite sign to r²SCAN+rVV10.", "zero_point_term_to_add_eV": {"r²SCAN+rVV10": -0.09}}], "rate_constants": {"about": "log₁₀ of rates in s⁻¹ over one saddle at one site, by harmonic transition-state theory. Each takes its method's energies, and r²SCAN+rVV10's quantum vibrations of the atoms that the zero-point terms cover, with those under 50 cm⁻¹ raised to that. The spread is that of the methods with dispersion. It isn't the whole error, since tunnelling, other paths, anharmonic motion and the other atoms' entropy are left out. None is given where a barrier is too low for the theory, or from a molecule that the method binds by under 3kT. They haven't been checked against measurements, and aren't rates of growth or etching.", "tables": [{"of": "From the surface before the step over the saddle. Another stretch of the step rises by more than this barrier, so the whole step can be slower.", "rates": [{"celsius": 100, "log10_per_second": {"r²SCAN+rVV10": null, "HSE06-D3(BJ)": 11.1, "rev-vdW-DF2": 11.7, "RPBE": 7.9, "ωB97M-V on a cluster": 11.0}}, {"celsius": 200, "log10_per_second": {"r²SCAN+rVV10": null, "HSE06-D3(BJ)": 11.4, "rev-vdW-DF2": 11.9, "RPBE": 8.9, "ωB97M-V on a cluster": 11.3}}, {"celsius": 300, "log10_per_second": {"r²SCAN+rVV10": null, "HSE06-D3(BJ)": 11.6, "rev-vdW-DF2": 12.1, "RPBE": 9.6, "ωB97M-V on a cluster": 11.5}}, {"celsius": 400, "log10_per_second": {"r²SCAN+rVV10": null, "HSE06-D3(BJ)": 11.8, "rev-vdW-DF2": 12.1, "RPBE": 10.0, "ωB97M-V on a cluster": 11.7}}]}, {"of": "Backwards from the path's end over the saddle. The molecule can desorb instead, so this doesn't rank gases by how readily they react.", "rates": [{"celsius": 100, "log10_per_second": {"r²SCAN+rVV10": 1.4, "HSE06-D3(BJ)": 1.4, "rev-vdW-DF2": 2.2, "RPBE": null, "ωB97M-V on a cluster": -0.5}, "spread_in_decades": 2.7}, {"celsius": 200, "log10_per_second": {"r²SCAN+rVV10": 3.8, "HSE06-D3(BJ)": 3.8, "rev-vdW-DF2": 4.4, "RPBE": null, "ωB97M-V on a cluster": 2.3}, "spread_in_decades": 2.1}, {"celsius": 300, "log10_per_second": {"r²SCAN+rVV10": 5.4, "HSE06-D3(BJ)": 5.3, "rev-vdW-DF2": 5.9, "RPBE": null, "ωB97M-V on a cluster": 4.1}, "spread_in_decades": 1.8}, {"celsius": 400, "log10_per_second": {"r²SCAN+rVV10": 6.5, "HSE06-D3(BJ)": 6.5, "rev-vdW-DF2": 6.9, "RPBE": null, "ωB97M-V on a cluster": 5.4}, "spread_in_decades": 1.5}]}]}, "notes": ["HSE06-D3(BJ)'s exact exchange is on VASP's coarser grid (PRECFOCK = Fast). "], "states": {"about": "All of these are r²SCAN+rVV10's, unless a key names another method. An atom's number is its place in the cell, and a bonded neighbour is any atom within about 1.3 times the sum of the covalent radii, which at a saddle can be a mere contact. Energies count from the surface before the step, with any arriving gas far away. An imaginary wavenumber is from DFT's curvature along a direction that the optimiser's model gave, so its size is roughly a lower limit. A slab's gap and edges are those of the whole thin slab at its k-points, surface states and underside included, so they aren't the material's own. Where a molecule has no bound empty level, its LUMO is a state of its box. The dipole is the whole cell's, and is positive where its positive end is on top. Bader's charges are from VASP's smooth valence density, in basins that critic2 found, and in tests lay up to 0.23 e from those of our DFT code (about 6% of Si's, and 10% of H's). Bader's charges are left out where their basins were doubtful, and on a slab with covalent bonds between like atoms, where their signs can mislead. Hirshfeld's are on another scale, and are usually several times smaller. ", "in_order": [{"state": "the surface before the step", "is": "a minimum", "energy_eV": 0.0, "lengths_Å": {"H108–N133": 4.75, "Zr112–O104": 4.07, "O104–H108": 0.97, "Zr112–N133": 2.13}, "bonded_neighbours_Å": {"O104": "H108 0.97, Si81 1.63", "H108": "O104 0.97", "Zr112": "O98 2.00, N124 2.03, N133 2.13, C116 2.51, C117 2.51, C113 2.53, C115 2.54, C114 2.55, C123 2.77", "N133": "C134 1.46, C132 1.46, Zr112 2.13"}, "bader_charges_e": {"O104": -1.49, "H108": 0.68, "Zr112": 2.34, "N133": -1.3}, "hirshfeld_charges_e": {"O104": -0.28, "H108": 0.15, "N133": -0.23}, "gap_eV": {"r²SCAN+rVV10": 4.05, "HSE06-D3(BJ)": 4.97}, "band_edges_from_the_vacuum_eV": {"r²SCAN+rVV10": {"highest_filled": -5.35, "lowest_empty": -1.3}, "HSE06-D3(BJ)": {"highest_filled": -5.94, "lowest_empty": -0.97}}, "dipole_e_Å": 0.49}, {"state": "the path's start", "is": "a minimum", "energy_eV": 0.07, "lengths_Å": {"H108–N133": 1.74, "Zr112–O104": 3.36, "O104–H108": 1.0, "Zr112–N133": 2.1}}, {"state": "the saddle", "is": "a saddle", "energy_eV": 0.1, "lengths_Å": {"H108–N133": 1.51, "Zr112–O104": 2.64, "O104–H108": 1.08, "Zr112–N133": 2.17}, "angles_deg": {"O104–H108–N133": 155, "Zr112–N133–H108": 78, "H108–O104–Zr112": 63, "N133–Zr112–O104": 62}, "bonded_neighbours_Å": {"O104": "H108 1.08, Si81 1.63, Zr112 2.64", "H108": "O104 1.08, Zr112 2.36", "Zr112": "O98 2.00, O104 2.64, N124 2.10, N133 2.17, H108 2.36, C113 2.50, C117 2.50, C114 2.53, C116 2.53, C115 2.54", "N133": "C134 1.45, C132 1.47, Zr112 2.17"}, "hirshfeld_charges_e": {"O104": -0.31, "H108": 0.08, "N133": -0.22}, "gap_eV": {"r²SCAN+rVV10": 3.63, "HSE06-D3(BJ)": 4.59}, "dipole_e_Å": 0.65}, {"state": "the path's end", "is": "a minimum", "energy_eV": -0.87, "lengths_Å": {"H108–N133": 1.02, "Zr112–O104": 2.09, "O104–H108": 2.06, "Zr112–N133": 2.53}, "bonded_neighbours_Å": {"O104": "Si81 1.61, Zr112 2.09", "H108": "N133 1.02", "Zr112": "O98 1.99, O104 2.09, N124 2.17, N133 2.53, C117 2.50, C116 2.52, C113 2.53, C114 2.56, C115 2.56", "N133": "H108 1.02, C134 1.47, C132 1.48, Zr112 2.53"}, "hirshfeld_charges_e": {"O104": -0.41, "H108": 0.1, "N133": -0.13}, "gap_eV": {"r²SCAN+rVV10": 3.52, "HSE06-D3(BJ)": 4.51}, "dipole_e_Å": 0.78}, {"state": "the surface after the step", "is": "a minimum", "lengths_Å": {"Zr112–O104": 2.0}, "bonded_neighbours_Å": {"O104": "Si81 1.62, Zr112 2.00", "Zr112": "O98 1.99, O104 2.00, N124 2.09, C117 2.53, C116 2.53, C113 2.54, C114 2.55, C115 2.55"}, "hirshfeld_charges_e": {"O104": -0.4}, "gap_eV": {"r²SCAN+rVV10": 3.94, "HSE06-D3(BJ)": 4.91}, "band_edges_from_the_vacuum_eV": {"r²SCAN+rVV10": {"highest_filled": -5.82, "lowest_empty": -1.88}, "HSE06-D3(BJ)": {"highest_filled": -6.4, "lowest_empty": -1.49}}, "dipole_e_Å": 0.49}, {"state": "the leaving gas", "is": "a molecule of C₂H₇N", "lengths_Å": {"H108–N133": 1.01}, "bonded_neighbours_Å": {"H108": "N133 1.01"}, "bader_charges_e": {"H108": 0.39, "N133": -1.13}, "hirshfeld_charges_e": {"H108": 0.1, "N133": -0.17}, "homo_lumo_gap_eV": {"r²SCAN+rVV10": 5.11, "HSE06-D3(BJ)": 5.58}}]}, "structures": {"about": "Positions in Å of the reacting groups and the atoms that hold them, with the vacuum along +z. The slab is periodic in its plane, so two bonded atoms may be printed a cell apart. The minima and saddles are r²SCAN+rVV10's.", "the path's start": "Si81 5.11 12.17 12.73; O104 4.96 11.28 14.08; H108 4.60 11.70 14.91; Zr112 2.02 11.45 15.71; C132 3.78 13.82 15.55; N133 3.77 12.51 16.20; C134 4.77 12.46 17.26; H135 4.78 14.06 15.15; H136 3.50 14.63 16.24; H137 3.09 13.85 14.70; H138 5.77 12.68 16.86; H139 4.56 13.20 18.04; H140 4.80 11.47 17.72", "the saddle": "Si81 5.07 12.20 12.74; O104 4.78 11.46 14.16; H108 4.78 12.08 15.04; Zr112 2.54 11.55 15.55; C132 4.03 14.19 15.49; N133 4.15 12.88 16.14; C134 5.02 12.97 17.30; H135 5.01 14.58 15.18; H136 3.56 14.94 16.15; H137 3.42 14.12 14.58; H138 5.97 13.45 17.03; H139 4.57 13.56 18.11; H140 5.25 11.97 17.68", "the path's end": "Si81 5.02 12.25 12.75; O104 4.64 11.55 14.15; H108 5.28 12.96 15.51; Zr112 2.93 11.63 15.36; C132 4.28 14.70 15.31; N133 4.56 13.44 16.05; C134 5.15 13.73 17.37; H135 5.18 15.33 15.25; H136 3.50 15.26 15.82; H137 3.95 14.48 14.30; H138 5.93 14.50 17.29; H139 4.39 14.09 18.06; H140 5.59 12.83 17.78"}, "run_times": ["search for the lowest product with the learned potential PET-MAD and D3(BJ), 2 runs (140 to 150 atoms): 538 to 1,082 s each on 16 vCPUs (AMD EPYC, Intel Xeon).", "first guesses at the step's saddles with the learned potential PET-MAD and D3(BJ), 2 runs (140 to 150 atoms): 723 to 740 s each on 16 vCPUs (AMD EPYC).", "relaxations with a learned potential, and not DFT, 2 runs (130 to 140 atoms): 24 to 39 s each on one shared H100.", "checks of the proposed structures with the learned potential PET-MAD and D3(BJ), 3 runs (140 to 150 atoms): 91 to 310 s each on 8 vCPUs (Intel Xeon).", "search for the step's paths with the learned potential PET-MAD and D3(BJ) (140 atoms): 6,867 s on 16 vCPUs (AMD EPYC).", "searches for saddles and their ends with a learned potential, and not DFT, 3 runs (140 atoms): 29 to 292 s each on one shared H100.", "single points of a molecule or a capped cluster in HSE06-D3(BJ), ωB97M-V, r²SCAN+rVV10, in a triple-zeta basis, in PySCF, 4 runs (24 to 34 atoms): 266 to 649 s each on 16 vCPUs (AMD EPYC, Intel Xeon).", "single points of a molecule or a capped cluster in HSE06-D3(BJ), ωB97M-V, r²SCAN+rVV10, in a triple-zeta basis, in PySCF (10 atoms): 26 s on 8 vCPUs (Intel Xeon)."]}